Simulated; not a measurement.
{"formula": "Ti4N5", "space_group": "I4/m", "property": "surface energy and work function", "of": {"face": "(1 1 0)", "termination": "half a plane of N, with Ti at 0.87 Å and N at 0.97 Å beneath it as cut"}, "method": {"name": "r²SCAN on a slab", "program": "dft", "known_error": "In our r²SCAN tests, work functions were 0.2 eV too low on average and up to 0.7 (37 faces of 16 crystals), and five elements' mean surface energies within 21% of measurement; compounds' are untested."}, "notes": ["The surface stress is rough: in our test on one face of a metal, it went from 0.8 to 1.9 N/m with the mesh and the thickness.", "The cut leaves half of one plane on each side, and a face that ends in a whole plane can have very different values.", "The cut breaks 20.6 Ti–N (2.03 to 2.04 Å) and 20.6 Ti–Ti (2.89 Å) bonds per nm², for the two new faces together.", "The slab is bare and stoichiometric. A learned potential (PET-OMat) chose its cut and starting positions, from which r²SCAN relaxed it. A reconstruction may have been missed, and no other thickness was tried."], "values": {"surface_energy_J_per_m2": 1.74, "work_function_eV": 4.32, "tensile_surface_stress_averaged_over_directions_N_per_m": -0.5, "outer_atoms_move_out_from_slab_middle_A": {"N": -0.05}}, "structure": {"cell": {"a": 6.655, "c": 4.133}, "sites": [["Ti", "8h", 0.1035, 0.2893, 0], ["N", "2a", 0, 0, 0], ["N", "8h", 0.1857, 0.6088, 0]], "relaxed_in": "r²SCAN", "starting_structure": "a calculated one from the Alexandria database", "slab": {"atoms": 54, "thickness_A": 14.1, "surface_cell": {"a": 5.14, "b": 7.78, "gamma": 76.5}}}, "ground_state": {"method": "r²SCAN", "program": "dft", "energy_above_hull_meV_per_atom": 43, "magnetic_order": "none"}, "notes_on_the_results": {"notes": ["Another cut of this face gives 1.87 J/m², as the mean of its two sides."]}, "run_times": {"this_property": ["The learned potential PET-OMat, first guess at the structure, which DFT may not use (9 atoms): 9 s on 4 vCPUs (Intel Xeon).", "The learned potential PET-OMat, screening and relaxations of candidate slabs, 3 runs (at most 112 atoms): from 35 s (1 face) to 3.2 min (14 faces) on 16 vCPUs (AMD EPYC), summing to 4.8 min.", "r²SCAN relaxation in a fixed cell (45 atoms, 36 k-points, cell with vacuum, 5 steps): 61 s on 4 vCPUs (AMD EPYC 9R45).", "r²SCAN single point, 2 runs: 18 s (45 atoms, 81 k-points, cell with vacuum) and 53 s (9 atoms, 2,592 k-points) on 16 vCPUs.", "r²SCAN relaxation in a fixed cell, 3 runs (cell with vacuum): from 31 s (27 atoms, 64 k-points, 5 steps) to 63 s (54 atoms, 40 k-points, 6 steps) on 16 vCPUs (AMD EPYC), summing to 2.2 min.", "r²SCAN single point, 6 runs: from 14 s (9 atoms, 14×14×14 k-mesh) to 62 s (54 atoms, 77 k-points, cell with vacuum) on 16 vCPUs, summing to 3.8 min.", "Together these used 3.3 vCPU-hours.", "These runs were for 4 cuts of its faces together."]}}